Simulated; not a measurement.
{"formula": "CaPd5Sn", "space_group": "P4/mmm", "property": "orbital make-up of the electronic states", "method": {"name": "r²SCAN, with Löwdin's projections of the states", "program": "our DFT code", "known_error": "In our tests on 61 crystals, our DFT code and VASP agreed within 0.05 eV on a centre and 1 point on a share nine times in ten, but another choice of orbitals often changes a share by 10 to 60% of itself, and typically moves a centre by 0.1 eV, or by 0.3 for an early metal's d and 0.7 for a metal's p."}, "notes": ["Our DFT code projects the states on free atoms' orbitals, made orthogonal by Löwdin's method, and our own script averages over energy, so counts and shares are approximate.", "A shell's centre is the mean energy of the middle 80% of its filled states, over all its element's atoms, and its marks are the means around their 10% and 90% points. Its count includes its share of the bonds, so a formally empty shell has one too.", "Energies are from the Fermi level, and states are counted down to −12 eV, or −17 for Sn 5s and Sn 5p. A shell may have gaps between its marks, so its centre is a mean and needn't be a level. Weight in a distant band can pull a mark far out, and the centre too.", "Densities of states are of both spins, and are converged to about 5%, except beside narrow peaks and in dips. Those at the Fermi level are averaged over about 0.1 eV, so beside a steep edge they take in its tail.", "The rest of the states lies in shells that aren't named, such as most elements' outer s, or in no orbital, as between the atoms. Most metals' empty p shells aren't projected on, so their neighbours' counts and shares take in part of that weight.", "The empty d shell of Ca is projected on for the shares, and not for the counts.", "The d shell of Ca is wide enough to take in part of the neighbours' states, so its weight at the Fermi level can be too high.", "These states are calculated without spin–orbit coupling, which would split Sn 5p."], "values": {"filled_shells": {"Pd 4d": {"electrons_per_atom": 9.5, "centre_eV": -2.42, "lower_mark_eV": -3.9, "upper_mark_eV": -1.1}, "Sn 5s": {"electrons_per_atom": 1.3, "centre_eV": -8.02, "lower_mark_eV": -8.9, "upper_mark_eV": -2.9}, "Sn 5p": {"electrons_per_atom": 2.6, "centre_eV": -3.33, "lower_mark_eV": -4.9, "upper_mark_eV": -0.6}}, "states_at_the_fermi_level_per_eV_per_atom": 0.29, "mean_states_per_eV_per_atom_in_ranges_from_the_fermi_level": {"−1.5 to 0 eV": 1.09, "−0.3 to 0 eV": 0.34, "0 to 0.3 eV": 0.28, "0 to 1.5 eV": 0.23}, "shares_at_the_fermi_level_percent": {"Pd 4d": 32, "Sn 5p": 18, "Ca 3d": 12, "Sn 5s": 5, "the rest": 33}, "states_at_the_fermi_level_per_eV_per_atom_of_its_element": {"Ca 3d": 0.25, "Pd 4d": 0.13, "Sn 5s": 0.095, "Sn 5p": 0.37}}, "structure": {"cell": {"a": 4.108, "c": 7.459}, "sites": [["Ca", "1a", 0, 0, 0], ["Pd", "1c", 0.5, 0.5, 0], ["Pd", "4i", 0, 0.5, 0.2776], ["Sn", "1d", 0.5, 0.5, 0.5]], "relaxed_in": "r²SCAN", "starting_structure": "a calculated one from the Alexandria database"}, "ground_state": {"method": "r²SCAN", "program": "our DFT code", "energy_above_hull_meV_per_atom": 87, "magnetic_order": "none"}, "notes_on_the_results": {"notes": ["Within 1.5 eV of the Fermi level the density of states, per eV and atom and averaged over about 0.1 eV, is highest (2.70) at the lower end of that range. Within 1.5 eV of the Fermi level it is lowest (0.20) at +0.75 eV."]}, "run_times": {"this_property": ["Our DFT code, r²SCAN single point with density of states, 2 runs (7 atoms, 405 k-points, 2,304-point k-mesh for the density of states): 54 to 67 s each on 4 vCPUs (Intel Xeon).", "Of these, the runs added for the analysis of the shells (methods run: r²SCAN) used 3.6 vCPU-minutes.", "Of these, the runs added for the analysis of the Fermi level (methods run: r²SCAN) used 4.5 vCPU-minutes.", "A calculation may also rest on runs that weren't added for it."]}}